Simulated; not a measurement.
{"formula": "Tl3Sc2VSe6", "space_group": "C2/m", "property": "magnetic ground state among collinear orders", "method": {"name": "r²SCAN+rVV10", "program": "dft", "known_error": "On metals of V to Ni other than oxides and halides in our tests, it told rightly whether a magnet has a net moment or is an antiferromagnet in 82 of 96, made strong magnets' net moments 14% too large on average, and gave moments to 13 of 22 that have no magnetic order. Its competing phases and elements may have used any of our builds. Put on one zero, their energies agreed within 0.13 meV per atom in nine of ten, but about one magnetic run in fifty ended in another state."}, "notes": ["The moments are spins alone, and a site's is that within a sphere whose radius is about 0.4 of its atom's shortest bond.", "The values with spin–orbit coupling rest on a further run, with no atom moved and the spins started along c. All the others leave it out.", "The polarisation is averaged over about 0.1 eV.", "Moments that are too large can reverse the polarisation's sign, as they do in iron.", "In our tests, without rVV10, r²SCAN made most magnetic metals' net moments too large, a few by over half. A weak moment can be several times too large, and even a large one may not be real.", "Without a U, r²SCAN+rVV10 can turn an insulating sulfide or selenide with moments into a metal, as r²SCAN did GaV₄S₈ in our tests, though most such metals had no gap in HSE06 either."], "caution": "Some of these results are doubtful; see the notes after them.", "values": {"magnetic_order": "ferromagnetic", "kind_of_order_is_decided_in_this_method": true, "net_moment_μB_per_formula_unit": 2.04, "magnetisation_T": 0.08, "site_moments_μB": {"V": 1.91}, "spin_polarisation_at_fermi_level_percent": 76, "with_spin_orbit": {"sizes_of_spin_moments_μB": {"V": 1.91}, "net_spin_moment_μB_per_formula_unit": 2.04}, "without_it_on_the_same_k_points": {"sizes_of_spin_moments_μB": {"V": 1.9}, "net_spin_moment_μB_per_formula_unit": 2.02}, "list_of_orders": [{"order": "parallel spins", "energy_meV_per_magnetic_atom": 0}, {"order": "spins opposed in none of the V–V pairs at 6.70 Å and all at 7.95 Å", "energy_meV_per_magnetic_atom": 4.1}, {"order": "spins opposed in all of the V–V pairs at 6.70 Å and all at 7.95 Å", "energy_meV_per_magnetic_atom": 4.5}, {"order": "spins opposed in half of the V–V pairs at 6.70 Å and all at 7.95 Å", "energy_meV_per_magnetic_atom": 4.9}]}, "structure": {"cell": {"a": 6.763, "b": 11.564, "c": 7.952, "beta": 106.64}, "sites": [["Tl", "2a", 0, 0, 0], ["Tl", "4g", 0, 0.3285, 0], ["Sc", "4h", 0, 0.1655, 0.5], ["V", "2d", 0, 0.5, 0.5], ["Se", "4i", 0.2406, 0, 0.6984], ["Se", "8j", 0.225, 0.3397, 0.6909]], "relaxed_in": "r²SCAN+rVV10", "starting_structure": "a calculated one from the Alexandria database"}, "ground_state": {"method": "r²SCAN+rVV10", "program": "dft", "energy_above_hull_meV_per_atom": 22}, "notes_on_the_results": {"notes": ["By their coarse meshes of k-points, the list's energies can be several meV off.", "This is the lowest state found from seven collinear starts. The list's distances and energies, per V, are from rougher runs with fewer k-points, on the structure relaxed from parallel spins. With the two compared states relaxed and with the full k-points, the best other state lies 4.9 meV per V higher. The list leaves out further states, from +6.9 up."]}}